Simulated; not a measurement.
{"fragment": "O", "formula": "O", "covered_by": "PhEt*, 2 in the cell, or 1.2 a nm²", "abbreviations": {"PhEt": "ethylbenzene, C8H10"}, "face": "Mo(321)", "about": "Part of a network of reactions for the thermal atomic layer deposition of Mo on itself. The slab was cut from the crystal at rev-vdW-DF2's lattice (a = 3.149 Å), and is 8.2 Å thick, with its lowest 45% of atoms held. It has narrow (110) terraces, between close-packed steps. In rev-vdW-DF2's tests of this slab with Cl, CO and an adatom, a finer k-mesh than the energies' moved an energy of adsorption by up to 0.02 eV (0.9%), a wider cell (where the site was the same) by 0.010 eV (0.5%), and more held layers by 0.007 eV (0.4%), where the percentages are of those energies' mean size.", "method": "Plane-wave PAW DFT in our DFT code. rev-vdW-DF2 made the structures and vibrations, from starts that learned potentials proposed, and r²SCAN+rVV10, optB88-vdW and RPBE are single points on those structures. optB88-vdW is close kin to rev-vdW-DF2, so their agreement shows little. RPBE has no dispersion, so it binds large fragments too weakly, to the slab and to each other. A star marks what is adsorbed. Energies are electronic, with no zero-point energy unless they say so. PET-MAD ran with D3 dispersion. The slab is Mo99, with its lowest 45 atoms held, in a cell of 1.67 nm² by 27.5 Å, with a dipole correction. Its k-mesh is 2×2 shifted for structures and 2×2 shifted for energies, which are extrapolated from a Gaussian smearing of 0.2 eV. Each energy had a search for lower electronic states. rev-vdW-DF2's also tested for a magnet, and the other methods have spin only where it found one. In a bond or a structure the slab's atoms are marked (s) and the layer's (l), and z is from the slab's highest atom under the layer alone. Atoms count as bonded within 1.22 times the sum of their covalent radii plus 0.1 Å, and hollows of different stacking aren't told apart. Wavenumbers are with the slab held still, so by the reduced mass the stretch of a bond to one of its atoms is too low, by up to about half where that atom is much the lighter. The layer is held still too, so the stretch of a heavy atom's bond to one of its light atoms can be several times too low. The layer's copies are spectators, and whatever the equation names is added to them. Every structure has that same count, which stay whole on the slab but are arranged anew, and its energy is taken against the layer alone, as its own search arranged it, which needn't be the lowest way. What is added can squeeze the spectators into the rest of a small cell, which can cost more than on a wide face at this coverage. Only a metal atom that is added, bare or in a complex, may bond to spectators, and not if one of its ligands is their like. Any other bond to one counts as another species, and so as another step. Whether such a layer would form, or last at a process's temperature, isn't tested here.", "the_layer_alone_in_rev-vdW-DF2": {"copies_by_their_bonds": {"C to 1 Mo (×2); C to 2 Mo (×4)": 1, "C to 1 Mo (×3); C to 2 Mo (×4); H to 1 Mo": 1}}, "known_errors": ["Against 9 binding energies of H, O and small molecules on Ru, Rh and Ir, derived from measurements, the mean absolute error was 0.33 eV (29% of the mean size) in rev-vdW-DF2, 0.49 (43%) in r²SCAN+rVV10, 0.33 (29%) in optB88-vdW and 0.29 (25%) in RPBE. In rev-vdW-DF2, all of them were too strong. RPBE's error is mostly that of NH₃ and two alkanes, which it binds too weakly or not at all. In rev-vdW-DF2, 7 differences between them of over 0.2 eV (0.61 on average) were 25% off, and 100% had the right sign. So rev-vdW-DF2 missed our pass mark (0.2 eV and 25%, with differences under 50% off and 85% right in sign). Trends between faces are barely tested. No measured case had a halogen, a precursor or a large ligand, or was on Mo or a compound.", "That check is of clean faces. Among spectators only two values were checked, water's binding among O on Ru and CO's barrier to burning among O on Rh (with 0.44 of a layer, against the measured 0.5), and the mean absolute error was 0.18 eV (20% of the mean size) in rev-vdW-DF2, 0.33 (37%) in r²SCAN+rVV10, 0.18 (21%) in optB88-vdW and 0.27 (30%) in RPBE. These are too few for a pass.", "A lower arrangement may exist. A fragment that is no step's reactant has seldom had such a start.", "Of 161 random states and tops on covered faces, a search twice as long from another seed found one lower by over 0.1 eV for 29 (18%), by 1.12 eV at most, and only a higher one for 25. It found one for 1 of the 2 that had none.", "In 14 random cases with no spin in the narrower cells, VASP's r²SCAN+rVV10 gave the saddles' heights over their two ends within 0.008 eV of this program's on average (1.0% of their mean size), and 0.04 eV at worst."], "search": "The learned potential PET-MAD relaxed 65 starts, and then 32 changes to the lowest. Some were set aside, as a spectator broke up (6 starts). Another learned potential relaxed the lowest again. DFT relaxed 4 of the proposed structures.", "reaction": "H2O(g) → O* + H2(g)", "its_energy_eV": {"covered": {"rev-vdW-DF2": -1.91, "r²SCAN+rVV10": -2.01, "optB88-vdW": -2.0, "RPBE": -1.64, "range": "0.37 eV, 20% of their mean size (0.10 eV without RPBE)", "signs": "agree"}, "clean": {"rev-vdW-DF2": -1.82, "r²SCAN+rVV10": -1.94, "optB88-vdW": -1.89, "RPBE": -1.43}}, "rise_from_the_clean_face_eV": {"rev-vdW-DF2": -0.09, "r²SCAN+rVV10": -0.06, "optB88-vdW": -0.12, "RPBE": -0.21, "range": "0.15 eV, 125% of their mean size (0.06 eV without RPBE)", "signs": "agree"}, "in_rev-vdW-DF2": {"bonded": "O to 2 Mo", "bonded_on_the_clean_face": "O to 3 Mo", "bonds_to_the_slab_Å": {"O1–Mo(s)": [1.94, 1.94]}, "bader_charge_e": -1.04, "work_function_eV": {"the_layer_alone": 3.6, "with_it": 3.7}, "wavenumbers_cm-1": "150 365 571", "to_the_nearest_spectators_Å": ["O1–H(l) 3.57", "O1–H(l) 3.72"], "structure_Å": "O1 0.00 0.00 1.32; Mo(s) -1.13 -0.86 0.01; Mo(s) 1.31 0.50 -0.02; H(l) 2.78 2.17 1.85; H(l) 0.61 3.67 1.56"}, "notes": ["Some of the clean face's values are from a cell of another width."], "run_times": ["a search for a fragment's layers with the learned potential PET-MAD (225 atoms): 5,498 s on 16 vCPUs (AMD EPYC).", "anneals by molecular dynamics, and relaxations with a learned potential, and not DFT (135 atoms): 91 s on one shared H100.", "relaxations with a learned potential, and not DFT, 2 runs (135 to 136 atoms): 1 to 2 s each on one shared H100.", "rev-vdW-DF2 relaxation of a slab in our DFT code, 9 runs (135 to 136 atoms): 319 to 933 s each on 16 vCPUs (AMD EPYC, Intel Xeon).", "rev-vdW-DF2 single point on a slab in our DFT code, with a search for lower electronic states, 3 runs (135 to 136 atoms): 79 to 937 s each on 16 vCPUs (AMD EPYC, Intel Xeon).", "a search for a fragment's poses with the learned potential PET-MAD (100 atoms): 98 s on 16 vCPUs (Intel Xeon).", "a search for a fragment's poses among spectators with the learned potential PET-MAD (136 atoms): 391 s on 16 vCPUs (Intel Xeon).", "r²SCAN+rVV10 single point on a slab in our DFT code, with a search for lower electronic states, 2 runs (135 to 136 atoms): 502 to 659 s each on 16 vCPUs (AMD EPYC, Intel Xeon).", "optB88-vdW single point on a slab in our DFT code, with a search for lower electronic states, 2 runs (135 to 136 atoms): 86 to 144 s each on 16 vCPUs (AMD EPYC, Intel Xeon).", "RPBE single point on a slab in our DFT code, with a search for lower electronic states, 2 runs (135 to 136 atoms): 55 to 60 s each on 16 vCPUs (AMD EPYC).", "rev-vdW-DF2 force constants of an adsorbate by finite differences in our DFT code (136 atoms): 225 s on 16 vCPUs (AMD EPYC)."]}